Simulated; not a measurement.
{"formula": "Cu2ZnSiSeS3", "space_group": "Cm", "property": "second-order optical susceptibility", "method": {"name": "r²SCAN perturbation theory to third order, for the electrons at low frequency with the ions held", "program": "The DFT code, with our own scripts for the figures over directions", "known_error": "In our tests on CdTe, ZnGeP₂, GaAs and ZnO, whose gaps in r²SCAN are under 1.5 eV, the largest entries were 1.2, 1.2, 1.35 and 3.2 times those measured with infrared light (ZnO's by Zu et al., arXiv:2304.14532), and a smaller entry was far rougher."}, "notes": ["The response has local fields but no excitons, and keeps r²SCAN's own gap, which is about 1.4 eV on its k-mesh, though a mesh can miss the band edges.", "d is half of χ⁽²⁾, in Voigt's notation with x along a, y along b and z normal to both. Symmetry, and Kleinman's at low frequency, gives the entries that aren't listed, and all change sign in the inverted crystal.", "A powder's d is Kurtz and Perry's root mean square over orientations, which ignores phase matching. The largest d is a size, without its sign.", "Copper's filled 3d levels lie too high in r²SCAN, which often makes the gap far too narrow, so the electrons' response may be several times too large.", "The remaining notes are on the crystal's structure and ground state.", "r²SCAN puts Cu's and Ag's filled d levels too high, so such a compound's gap is typically 0.6 to 1.1 eV too narrow, and can close."], "values": {"powder_d_pm_per_V": 5.15, "largest_d_with_pump_and_harmonic_polarised_alike_pm_per_V": 10.1, "light_polarised_for_that_d": "at θ = 43° from z and φ = 0° from x", "d_pm_per_V": {"d31": 6.41, "d33": 4.91, "d32": -2.97, "d13": 1.81, "d11": -1.22, "d12": 0.5}, "refractive_indices_for_light_polarised": {"along b": 2.622, "at θ = 79° from z and φ = 180° from x": 2.651, "at θ = 11° from z and φ = 0° from x": 2.722}, "miller_ratio_pm_per_V": 0.023}, "structure": {"cell": {"a": 7.52, "b": 7.457, "c": 6.494, "beta": 125}, "sites": [["Cu", "4b", 0, 0.2341, 0], ["Zn", "2a", 0.4942, 0, 0.4802], ["Si", "2a", 0.9834, 0, 0.4815], ["Se", "2a", 0.3543, 0, 0.7406], ["S", "2a", 0.8759, 0, 0.7255], ["S", "4b", 0.3677, 0.2673, 0.2394]], "relaxed_in": "r²SCAN", "starting_structure": "a calculated one from the Open Quantum Materials Database"}, "ground_state": {"method": "r²SCAN", "program": "dft", "energy_above_hull_meV_per_atom": 10, "magnetic_order": "none"}, "notes_on_the_results": {"notes": ["Miller's ratio is the powder's d over the cube of the mean linear susceptibility. The run bounds its own numerical error at 0.03 pm/V in an entry of d."]}, "run_times": {"this_property": ["r²SCAN DFPT Raman tensors and χ⁽²⁾ with their ground state (8 atoms, 100 k-points, 448-point k-mesh for the density and further k-points of its own for the field's response): 11 min on 16 vCPUs (AMD EPYC)."]}}